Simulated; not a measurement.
{"formula": "CuFeO3", "space_group": "R-3", "property": "band gap and magnetic moments under pressure", "method": {"name": "r²SCAN+U (U = 2.5 eV on Fe), from cells of slightly less and more volume with the shape and atoms relaxed, at 0 K", "program": "dft", "known_error": "In our tests of r²SCAN on nine mostly stiff crystals without moments, the gap's dE/d ln V was on average 1.0 eV from the measured one and its dE/dP 7 meV per GPa, though a soft crystal's error per GPa can be many times that, and those tests say nothing of a magnet's slopes."}, "notes": ["The remaining notes are on the crystal's structure and ground state.", "r²SCAN binds monovalent Cu in oxides too weakly against divalent Cu and the metal, by about 0.1 eV for each Cu atom in our test against measurement. So it makes Cu₂O unstable against CuO and Cu, though the real one is stable.", "r²SCAN+U can choose the wrong magnetic order, or give one to a crystal that really has none."], "caution": "Some of these results are doubtful; see the notes after them.", "structure": {"cell": {"a": 4.985, "c": 13.601}, "sites": [["Cu", "6c", 0, 0, 0.1534], ["Fe", "6c", 0, 0, 0.3563], ["O", "18f", 0.0026, 0.3066, 0.7504]], "relaxed_in": "r²SCAN+U (U = 2.5 eV on Fe)", "starting_structure": "a calculated one, made by putting other elements into a structure from the Materials Project or the Crystallography Open Database and relaxing it with the learned potential PET-OMat"}, "values": {"gap_slope_with_pressure_meV_per_GPa": 3.3, "gap_slope_with_log_volume_eV": -0.69, "least_direct_gap_slope_with_log_volume_eV": -0.79, "log_moment_slope_with_log_volume": 0.18, "hydrostatic_bulk_modulus_GPa": 209}, "ground_state": {"method": "r²SCAN+U", "program": "dft", "energy_above_hull_meV_per_atom": 32, "band_gap_eV": 0.75, "magnetic_order": "ferrimagnetic"}, "notes_on_the_results": {"notes": ["With 2% less and more volume (steps of 0.02 in ln V), and the shape and atoms relaxed, in the same magnetic order, the pressure changes by +4.36 and −3.98 GPa, which is a bulk modulus of 209 GPa. Each 1% of volume changes a by 0.31% and c by 0.38%.", "The r²SCAN+U gap changes by +13 meV when squeezed and by −15 meV when stretched, so dE/d ln V is −0.69 eV and dE/dP is 3.3 meV per GPa.", "The least direct gap changes by +15 meV when squeezed and by −17 meV when stretched, so its dE/d ln V is −0.79 eV and its dE/dP is 3.8 meV per GPa.", "The integral of the spin density's size, which is 1.14 μB per atom, changes by −0.38% when squeezed and by +0.36% when stretched, so d ln m/d ln V is 0.18. The net moment doesn't change.", "A slope of under 1 eV in the volume is within the method's error, so even its sign is unsure.", "The remaining notes are on the crystal's structure and ground state.", "The crystal has moments on Cu, which has no U, and in our tests on such compounds the gap in r²SCAN+U was typically a third of HSE06's."]}, "run_times": {"this_property": ["r²SCAN+U relaxation in a fixed cell, 5 runs (10 atoms, 432 k-points, spin-polarised): from 11 s (1 step) to 18 s (4 steps) on 16 vCPUs (AMD EPYC), summing to 69 s.", "r²SCAN+U single point with band energies, 3 runs (10 atoms, 432 k-points, bands at 47 k-points, spin-polarised): 9 to 10 s each on 16 vCPUs (AMD EPYC), summing to 28 s.", "Together these used 26 vCPU-minutes."]}}